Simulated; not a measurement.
{"formula": "VSbS2", "space_group": "C2/c", "property": "magnetic ground state among collinear orders", "method": {"name": "r²SCAN", "program": "dft", "known_error": "On metals of V to Ni other than oxides and halides in our tests, it told rightly whether a magnet has a net moment or is an antiferromagnet in 82 of 96, made strong magnets' net moments 14% too large on average, and gave moments to 13 of 22 that have no magnetic order. Its competing phases and elements may have used any of our builds. Put on one zero, their energies agreed within 0.13 meV per atom in nine of ten, but about one magnetic run in fifty ended in another state."}, "notes": ["The moments are spins alone, and a site's is that within a sphere whose radius is about 0.4 of its atom's shortest bond.", "The values with spin–orbit coupling rest on a further run, with no atom moved and the spins started along c. All the others leave it out.", "Plain r²SCAN's moments in the antiferromagnetic metals that we tested were about right where the measured ones are large, but 1 to 2 μB too high where those are about 2 μB or less. Plain r²SCAN also gives moments, small or large, to many metals that have no magnetic order.", "Without a U, r²SCAN can turn an insulating sulfide or selenide with moments into a metal, as r²SCAN did GaV₄S₈ in our tests, though most such metals had no gap in HSE06 either."], "caution": "Some of these results are doubtful; see the notes after them.", "structure": {"cell": {"a": 16.488, "b": 3.354, "c": 6.075, "beta": 98.66}, "sites": [["V", "4c", 0.25, 0.25, 0], ["Sb", "4e", 0, 0.1425, 0.25], ["S", "8f", 0.1656, 0.2438, 0.2985]], "relaxed_in": "r²SCAN", "starting_structure": "a calculated one from the Alexandria database"}, "values": {"magnetic_order": "antiferromagnetic", "kind_of_order_is_decided_in_this_method": true, "net_moment_μB_per_formula_unit": 0.0, "site_moments_μB": {"V": [1.57, -1.57], "S": [0.04, -0.04]}, "with_spin_orbit": {"sizes_of_spin_moments_μB": {"V": 1.58}}, "without_it_on_the_same_k_points": {"sizes_of_spin_moments_μB": {"V": 1.58}}, "list_of_orders": [{"order": "the ground state's order (spins opposed in none of the V–V pairs at 3.35 Å, all at 3.55 Å and all at 8.27 Å)", "energy_meV_per_magnetic_atom": -13.8}, {"order": "spins opposed in none of the V–V pairs at 3.35 Å, half at 3.55 Å and half at 8.27 Å", "energy_meV_per_magnetic_atom": -7.2}, {"order": "spins opposed in none of the V–V pairs at 3.35 Å, all at 3.55 Å and none at 8.27 Å", "energy_meV_per_magnetic_atom": -6.3}, {"order": "spins opposed in none of the V–V pairs at 3.35 Å, none at 3.55 Å and all at 8.27 Å", "energy_meV_per_magnetic_atom": -6.0}, {"order": "parallel spins", "energy_meV_per_magnetic_atom": 0}, {"order": "spins opposed in all of the V–V pairs at 3.35 Å, half at 3.55 Å and half at 8.27 Å", "energy_meV_per_magnetic_atom": 30}]}, "ground_state": {"method": "r²SCAN", "program": "dft", "energy_above_hull_meV_per_atom": 83}, "notes_on_the_results": {"notes": ["By their coarse meshes of k-points, the list's energies can be several meV off.", "Spins are parallel out to 3.35 Å, and opposed in all of the V–V pairs at 3.47 Å. The spins form alternating (001) layers, 3.0 Å apart.", "This is the lowest state found from 11 collinear starts. The list's distances and energies, per V, are from rougher runs with fewer k-points, on the structure relaxed from parallel spins. With the two compared states relaxed and with the full k-points, this state lies 40 meV per V below parallel spins. The list leaves out further states, from −5.9 up.", "This order ends lower than in the list, after a relaxation that strains the crystal by up to 3.0% and shifts atoms by up to 0.05 Å."]}}